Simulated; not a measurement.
{"fragment": "NH2NH", "formula": "H3N2", "covered_by": "Cl*, 6 in the cell, or 6.0 a nm²", "face": "Rh(111)", "about": "Part of a network of reactions for the thermal atomic layer deposition of Rh on itself. The slab was cut from the crystal at rev-vdW-DF2's lattice (a = 3.811 Å), and is 6.6 Å thick, with its lowest 50% of atoms held. In rev-vdW-DF2's tests of this slab with Cl, CO and an adatom, a finer k-mesh than the energies' moved an energy of adsorption by up to 0.01 eV (0.6%), a wider cell (where the site was the same) by 0.04 eV (2.1%), and more held layers by 0.06 eV (3.0%), where the percentages are of those energies' mean size. The clean slab has no moment in rev-vdW-DF2, but r²SCAN+rVV10 has a magnetic state that is 3 meV an atom lower, which isn't used.", "method": "Plane-wave PAW DFT in our DFT code. rev-vdW-DF2 made the structures and vibrations, from starts that learned potentials proposed, and r²SCAN+rVV10, optB88-vdW and RPBE are single points on those structures. optB88-vdW is close kin to rev-vdW-DF2, so their agreement shows little. RPBE has no dispersion, so it binds large fragments too weakly, to the slab and to each other. A star marks what is adsorbed. Energies are electronic, with no zero-point energy unless they say so. PET-MAD ran with D3 dispersion. The slab is Rh64, with its lowest 32 atoms held, in a cell of 1.01 nm² by 22.5 Å, with a dipole correction. Its k-mesh is 2×2 shifted for structures and 3×3 shifted for energies, which are extrapolated from a Gaussian smearing of 0.2 eV. Each energy had a search for lower electronic states. rev-vdW-DF2's also tested for a magnet, and the other methods have spin only where it found one. In a bond or a structure the slab's atoms are marked (s) and the layer's (l), and z is from the slab's highest atom under the layer alone. Atoms count as bonded within 1.22 times the sum of their covalent radii plus 0.1 Å, and hollows of different stacking aren't told apart. Wavenumbers are with the slab held still, so by the reduced mass the stretch of a bond to one of its atoms is too low, by up to about half where that atom is much the lighter. The layer is held still too, so the stretch of a heavy atom's bond to one of its light atoms can be several times too low. The layer's copies are spectators, and whatever the equation names is added to them. Every structure has that same count, which stay whole on the slab but are arranged anew, and its energy is taken against the layer alone, as its own search arranged it, which needn't be the lowest way. What is added can squeeze the spectators into the rest of a small cell, which can cost more than on a wide face at this coverage. Only a metal atom that is added, bare or in a complex, may bond to spectators, and not if one of its ligands is their like. Any other bond to one counts as another species, and so as another step. Whether such a layer would form, or last at a process's temperature, isn't tested here.", "the_layer_alone_in_rev-vdW-DF2": {"copies_by_their_bonds": {"Cl to 3 Rh": 4, "Cl to 2 Rh": 2}}, "known_errors": ["Against 9 binding energies of H, O and small molecules on Ru, Rh and Ir, derived from measurements, the mean absolute error was 0.33 eV (29% of the mean size) in rev-vdW-DF2, 0.49 (43%) in r²SCAN+rVV10, 0.33 (29%) in optB88-vdW and 0.29 (25%) in RPBE. In rev-vdW-DF2, all of them were too strong. RPBE's error is mostly that of NH₃ and two alkanes, which it binds too weakly or not at all. In rev-vdW-DF2, 7 differences between them of over 0.2 eV (0.61 on average) were 25% off, and 100% had the right sign. So rev-vdW-DF2 missed our pass mark (0.2 eV and 25%, with differences under 50% off and 85% right in sign). Trends between faces are barely tested. No measured case had a halogen, a precursor or a large ligand, or was on Mo or a compound.", "That check is of clean faces. Among spectators only two values were checked, water's binding among O on Ru and CO's barrier to burning among O on Rh (with 0.44 of a layer, against the measured 0.5), and the mean absolute error was 0.18 eV (20% of the mean size) in rev-vdW-DF2, 0.33 (37%) in r²SCAN+rVV10, 0.18 (21%) in optB88-vdW and 0.27 (30%) in RPBE. These are too few for a pass.", "A lower arrangement may exist. A fragment that is no step's reactant has seldom had such a start.", "Of 161 random states and tops on covered faces, a search twice as long from another seed found one lower by over 0.1 eV for 29 (18%), by 1.12 eV at most, and only a higher one for 25. It found one for 1 of the 2 that had none.", "In 14 random cases with no spin in the narrower cells, VASP's r²SCAN+rVV10 gave the saddles' heights over their two ends within 0.008 eV of this program's on average (1.0% of their mean size), and 0.04 eV at worst."], "search": "The learned potential PET-MAD relaxed 72 starts, and then 32 changes to the lowest. Another learned potential relaxed the lowest again. DFT relaxed 5 of the proposed structures.", "reaction": "2 NH3(g) → NH2NH* + 1.5 H2(g)", "its_energy_eV": {"covered": {"rev-vdW-DF2": 0.72, "r²SCAN+rVV10": 0.74, "optB88-vdW": 0.65, "RPBE": 1.79, "range": "1.14 eV, 117% of their mean size (0.09 eV without RPBE)", "signs": "agree"}, "clean": {"rev-vdW-DF2": 0.45, "r²SCAN+rVV10": 0.42, "optB88-vdW": 0.47, "RPBE": 1.5}}, "rise_from_the_clean_face_eV": {"rev-vdW-DF2": 0.27, "r²SCAN+rVV10": 0.32, "optB88-vdW": 0.18, "RPBE": 0.29, "range": "0.14 eV, 53% of their mean size (0.14 eV without RPBE)", "signs": "agree"}, "in_rev-vdW-DF2": {"bonded": "N to 2 Rh; N to 1 Rh", "bonded_on_the_clean_face": "N to 2 Rh; N to 1 Rh", "bonds_to_the_slab_Å": {"N1–Rh(s)": [2.06, 2.08], "N3–Rh(s)": [2.12]}, "own_bonds_Å": {"N1–H2": 1.03, "N1–N3": 1.44, "N3–H4": 1.04, "N3–H5": 1.03}, "bader_charge_e": -0.06, "bader_charges_e": {"N1": -0.63, "H2": 0.39, "N3": -0.66, "H4": 0.44, "H5": 0.4}, "work_function_eV": {"the_layer_alone": 5.45, "with_it": 5.17}, "wavenumbers_cm-1": "235 253 354 403 502 652 714 926 1060 1210 1265 1528 3045 3305 3330", "to_the_nearest_spectators_Å": ["H4–Cl(l) 2.16", "H2–Cl(l) 3.07", "H5–Cl(l) 3.16"], "structure_Å": "N1 0.00 0.00 1.59; H2 -0.56 0.30 2.40; N3 1.21 -0.68 1.95; H4 1.01 -1.59 2.43; H5 1.85 -0.08 2.48; Rh(s) -0.83 -1.07 0.00; Rh(s) 0.48 1.23 0.01; Rh(s) 1.84 -1.07 -0.04; Cl(l) 0.26 -3.61 2.33; Cl(l) -3.58 0.32 1.86; Cl(l) 3.89 2.29 2.00"}, "run_times": ["a search for a fragment's layers with the learned potential PET-MAD (80 atoms): 1,320 s on 16 vCPUs (AMD EPYC).", "anneals by molecular dynamics, and relaxations with a learned potential, and not DFT (70 atoms): 82 s on one shared H100.", "relaxations with a learned potential, and not DFT, 2 runs (70 to 75 atoms): 1 s each on one shared H100.", "rev-vdW-DF2 relaxation of a slab in our DFT code, 9 runs (70 to 75 atoms): 43 to 249 s each on 16 vCPUs (AMD EPYC, Intel Xeon).", "rev-vdW-DF2 single point on a slab in our DFT code, with a search for lower electronic states, 3 runs (70 to 75 atoms): 22 to 326 s each on 16 vCPUs (AMD EPYC).", "a search for a fragment's poses with the learned potential PET-MAD (69 atoms): 74 s on 16 vCPUs (AMD EPYC).", "a search for a fragment's poses among spectators with the learned potential PET-MAD (75 atoms): 235 s on 16 vCPUs (Intel Xeon).", "r²SCAN+rVV10 single point on a slab in our DFT code, with a search for lower electronic states, 2 runs (70 to 75 atoms): 106 to 130 s each on 16 vCPUs (AMD EPYC).", "optB88-vdW single point on a slab in our DFT code, with a search for lower electronic states, 2 runs (70 to 75 atoms): 40 to 62 s each on 16 vCPUs (AMD EPYC).", "RPBE single point on a slab in our DFT code, with a search for lower electronic states, 2 runs (70 to 75 atoms): 27 to 63 s each on 16 vCPUs (AMD EPYC, Intel Xeon).", "rev-vdW-DF2 force constants of an adsorbate by finite differences in our DFT code (75 atoms): 589 s on 16 vCPUs (Intel Xeon)."]}